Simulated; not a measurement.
{"formula": "Ti5ZnAl3", "space_group": "P6_3/mcm", "property": "magnetic ordering temperature, exchange couplings and magnons", "method": {"name": "r²SCAN linear response, with a classical Monte Carlo", "program": "The DFT code and UppASD 6.0.2"}, "notes": ["The spins are turned slightly, with all the electrons free to relax, and the energy is mapped on E = −Σ J e·e over pairs of unit vectors, so a positive J favours parallel spins.", "The Curie–Weiss temperature is much rougher than an ordering temperature, and can have the wrong sign where couplings compete.", "A coupling's neighbours are the number of such pairs that an atom of its first site has, on average.", "An element's sites are numbered as they come in the structure."], "caution": "Some of these results are doubtful; see the notes after them.", "structure": {"cell": {"a": 7.869, "c": 5.423}, "sites": [["Ti", "4d", "1/3", "2/3", 0], ["Ti", "6g", 0.3003, 0, 0.25], ["Zn", "2b", 0, 0, 0], ["Al", "6g", 0.6356, 0, 0.25]], "relaxed_in": "r²SCAN", "starting_structure": "a calculated one from the Alexandria database"}, "values": {"neel_temperature_K": null, "mean_field_temperature_K": 122, "curie_weiss_temperature_K": 56, "model_keeps_the_order": true, "magnon_bandwidth_meV": 218, "fastest_magnon_speed_km_per_s": 23, "mean_spins_with_what_they_induce_μB": {"Ti1": 0.46}, "chief_couplings": [{"pair": "Ti1–Ti1", "distance_Å": 2.71, "neighbours": 2, "spins": "parallel", "J_meV": 9.9}, {"pair": "Ti1–Ti1", "distance_Å": 4.54, "neighbours": 3, "spins": "opposed", "J_meV": -2.4}, {"pair": "Ti1–Ti1", "distance_Å": 5.29, "neighbours": 6, "spins": "opposed", "J_meV": -0.6}, {"pair": "Ti1–Ti1", "distance_Å": 5.42, "neighbours": 2, "spins": "parallel", "J_meV": 2.7}, {"pair": "Ti1–Ti1", "distance_Å": 7.87, "neighbours": 6, "spins": "parallel", "J_meV": -0.43}, {"pair": "Ti1–Ti1", "distance_Å": 9.56, "neighbours": 6, "spins": "parallel", "J_meV": 0.26}, {"pair": "Ti1–Ti1", "distance_Å": 9.56, "neighbours": 6, "spins": "parallel", "J_meV": 0.08}, {"pair": "Ti1–Ti1", "distance_Å": 10.85, "neighbours": 2, "spins": "parallel", "J_meV": -0.8}]}, "ground_state": {"method": "r²SCAN", "program": "dft", "energy_above_hull_meV_per_atom": 29, "magnetic_order": "antiferromagnetic"}, "notes_on_the_results": {"notes": ["In this calculation it is a metal.", "All of one atom's couplings add up to: Ti1 +31.4 meV. In such a sum each counts as positive where it favours this order. The model fades them out between 12 and 24 Å, and each sum is of the faded ones, though the chief couplings are given whole. In the model, parallel spins lie 8.5 meV per spin above this order, with the structure held.", "In the model this order is stable against every small turn, so no spiral, canting or other order lies lower.", "In a classical Monte Carlo (UppASD) it orders at 47 K, against 122 K in mean field. In two directions or three the order has next to no stiffness against a slow twist, since its couplings are weak there, or cancel. The Monte Carlo's figure then rests on what little holds the order together, and on the shape of the sample that was simulated, so it isn't given as a value. Whether and where the real crystal orders would also depend on quantum fluctuations and on the anisotropy, which is left out.", "The magnons are from linear spin-wave theory without anisotropy. The long waves' speed in the slowest direction couldn't be settled. The higher magnons would be broadened by the electrons' spin flips. The model holds these small moments at a fixed size, so its magnons may be far off.", "The response is on a k-mesh of 441 points, with a smearing of 0.1 eV.", "A metal's distant couplings converge slowly. In our test on 142 metals of up to 16 atoms, by the force theorem, a k-mesh 1.5 times as fine, with the couplings faded out by 36 Å, changed the mean-field temperature by a median 1%. It changed those stiffnesses and magnon speeds that we would give as values by a median 3%, and one in ten by over 14%, and it reversed the order's stability against small turns in 9 of the metals.", "The remaining notes are on the crystal's structure and ground state.", "DFT often gives a metal weak moments that the real one lacks, so this one's may not be real."]}, "run_times": {"this_property": ["r²SCAN single point (18 atoms, 80 k-points, spin-polarised, light settings): 29 s on 4 vCPUs (Intel Xeon).", "r²SCAN single point with exchange couplings (18 atoms, 441 k-points, spin-polarised): 29 min on 16 vCPUs (Intel Xeon).", "UppASD, classical Heisenberg Monte Carlo temperature scan with the model's ground state and spin waves (4 spins and 1,568 couplings per cell, supercells of some thousands of spins): 7.6 min on 2 vCPUs (AMD EPYC).", "Together these used 8.0 vCPU-hours."]}}